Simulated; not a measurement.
{"formula": "BaGaAlTe4", "space_group": "P4/nbm", "property": "self-trapping of a carrier as a small polaron", "of": {"carrier": "electron"}, "method": {"name": "r²SCAN+rVV10 supercell at one k-point, searched from several distortions in PBEsol, with the carrier's self-interaction avoided by taking its energy from an orbital of the distorted, neutral cell and its forces from a run with a twentieth of it", "program": "VASP 6.6.1, with our DFT code for the permittivities", "known_error": "In 34 cases in oxides and halides, of which only three were free holes, it agreed with measurement on whether a carrier traps itself."}, "notes": ["A starting distortion around a single atom was calculated for Ga, and for no other element.", "The values leave out spin–orbit coupling.", "The remaining notes are on the crystal's structure and ground state.", "The gap in r²SCAN+rVV10 is typically 20 to 30% too narrow, by our tests.", "With spin–orbit coupling a gap in r²SCAN+rVV10 is usually too narrow, so it needn't be nearer the real one than the gap without."], "structure": {"origin_choice": 2, "cell": {"a": 8.511, "c": 6.724}, "sites": [["Ba", "2a", 0.25, 0.25, 0], ["Ga", "2c", 0.75, 0.25, 0], ["Al", "2d", 0.75, 0.25, 0.5], ["Te", "8m", 0.0812, 0.9188, 0.2525]], "relaxed_in": "r²SCAN+rVV10", "starting_structure": "a calculated one, made by putting other elements into a structure from the Materials Project or the Crystallography Open Database and relaxing it with the learned potential PET-OMat"}, "values": {"trapping_energy_eV": 0.0}, "ground_state": {"method": "r²SCAN+rVV10", "program": "our DFT code", "energy_above_hull_meV_per_atom": 0, "magnetic_order": "none"}, "notes_on_the_results": {"notes": ["The supercell has 56 atoms, and its images lie 13.4 Å apart. In that cell, at one mean-value k-point, away from Γ, VASP relaxed one starting distortion with PBEsol, in which it never bound the electron, and then that one with r²SCAN+rVV10. In r²SCAN+rVV10, at that k-point, the undistorted cell's lowest empty orbital is 39% on Te, 37% on Ga, 15% on Al and 10% on Ba, counting only what lies within spheres about the atoms, which would miss much of it if it is s-like.", "No self-trapped electron was found. From the likeliest starting structure it spread too far to count as localised in both functionals, even when the forces that it exerts on the atoms were artificially increased. So the trapping energy is given as 0. A large polaron, wider than the cell, isn't ruled out."]}, "run_times": {"this_property": ["Our DFT code, r²SCAN single point, 2 runs (14 atoms): 13 s (24 k-points) and 21 s (72 k-points) on 4 vCPUs (AMD EPYC).", "Our DFT code, r²SCAN single point with band energies (14 atoms, 24 k-points, bands at 34 k-points): 16 s on 16 vCPUs (AMD EPYC).", "Our DFT code, r²SCAN single point with band energies, 2 runs (14 atoms, 24 k-points): 19 s (bands at 11 k-points) and 19 s (bands at 8 k-points) on 4 vCPUs (AMD EPYC).", "Our DFT code, r²SCAN DFPT Γ-point phonons, permittivity and Born charges with their ground state (14 atoms, 54 k-points, further k-points of its own for the field's response): 78 s on 16 vCPUs (AMD EPYC)."]}}